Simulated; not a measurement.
{"formula": "Hf2Co2Ga", "space_group": "Immm", "property": "magnetic moments under pressure", "method": {"name": "r²SCAN, from cells of slightly less and more volume with the shape and atoms relaxed, at 0 K", "program": "dft", "known_error": "In our tests of r²SCAN on three strongly magnetic metals, the net moment's fall with pressure was within 12% of the measured one in two of them, but three times too small in YFe₂, and in 29 crystals whose d ln m/d ln V was 1 or more, another meta-GGA found no magnetic order in half, and typically differed by a factor of two in the rest."}, "notes": ["The values leave out spin–orbit coupling.", "The remaining notes are on the crystal's structure and ground state.", "r²SCAN puts the magnetic metals Cr, Fe and Co too low in energy beside many of their compounds, so one that has been made can seem unstable, most of all where that element is among its competing phases.", "r²SCAN can give a metal moments that are too large, or that the real one lacks, and can choose the wrong order."], "values": {"log_moment_slope_with_log_volume": 3.18, "hydrostatic_bulk_modulus_GPa": 156}, "structure": {"cell": {"a": 4.014, "b": 5.094, "c": 7.609}, "sites": [["Hf", "4i", 0, 0, 0.293], ["Co", "4g", 0, 0.2822, 0], ["Ga", "2b", 0, 0.5, 0.5]], "relaxed_in": "r²SCAN", "starting_structure": "a calculated one, made by putting other elements into a structure from the Materials Project or the Crystallography Open Database and relaxing it with the learned potential PET-OMat"}, "ground_state": {"method": "r²SCAN", "program": "dft", "energy_above_hull_meV_per_atom": 78, "magnetic_order": "ferromagnetic"}, "notes_on_the_results": {"notes": ["With 2% less and more volume (steps of 0.02 in ln V), and the shape and atoms relaxed, in the same magnetic order, the pressure changes by +3.25 and −2.97 GPa, which is a bulk modulus of 156 GPa. Each 1% of volume changes a by 0.34%, b by 0.30% and c by 0.36%.", "The integral of the spin density's size, which is 0.52 μB per atom, changes by −6.03% when squeezed and by +6.69% when stretched, so d ln m/d ln V is 3.18. The net moment changes by −0.021 and +0.020 μB per formula unit."]}, "run_times": {"this_property": ["r²SCAN relaxation in a fixed cell, 6 runs (5 atoms, 1,152 k-points, spin-polarised): from 15 s (2 steps) to 26 s (3 steps) on 16 vCPUs (AMD EPYC), summing to 2.1 min."]}}